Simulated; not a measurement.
{"formula": "VPtGa", "space_group": "P2_1/m", "property": "magnetic moments under pressure", "method": {"name": "r²SCAN, from cells of slightly less and more volume with the shape and atoms relaxed, at 0 K", "program": "dft", "known_error": "In our tests of r²SCAN on three strongly magnetic metals, the net moment's fall with pressure was within 12% of the measured one in two of them, but three times too small in YFe₂, and in 29 crystals whose d ln m/d ln V was 1 or more, another meta-GGA found no magnetic order in half, and typically differed by a factor of two in the rest."}, "notes": ["The values leave out spin–orbit coupling."], "caution": "Some of these results are doubtful; see the notes after them.", "structure": {"cell": {"a": 3.805, "b": 3.595, "c": 6.52, "beta": 100.7}, "sites": [["V", "2e", 0.248, 0.25, 0.0039], ["Pt", "2e", 0.6555, 0.25, 0.6763], ["Ga", "2e", 0.8517, 0.25, 0.3182]], "relaxed_in": "r²SCAN", "starting_structure": "a calculated one from the Alexandria database"}, "values": {"log_moment_slope_with_log_volume": null, "hydrostatic_bulk_modulus_GPa": null}, "ground_state": {"method": "r²SCAN", "program": "dft", "energy_above_hull_meV_per_atom": 59, "magnetic_order": "antiferromagnetic"}, "notes_on_the_results": {"notes": ["Under pressure the cell's shape doesn't follow smoothly, so the numbers that follow may be far off, and don't count as results. With 2% less and more volume (steps of 0.02 in ln V), and the shape and atoms relaxed, in the same magnetic order, the pressure changes by +3.20 and −2.98 GPa, which is a bulk modulus of 154 GPa. Each 1% of volume changes a by 0.70%, b by −0.07% and c by 0.30%, and the angles too. The integral of the spin density's size, which is 0.52 μB per atom, changes by −4.21% when squeezed and by +4.27% when stretched, so d ln m/d ln V is 2.12.", "The remaining notes are on the crystal's structure and ground state.", "The crystal lies 59 meV per atom above another structure of this formula, one built by analogy with a form of MnPtGa, in space group P6_3/mmc.", "Only some starts reach its moments, and DFT often gives such a metal moments that the real one lacks, so this one's may not be real."]}, "run_times": {"this_property": ["r²SCAN relaxation in a fixed cell, 9 runs (12 atoms, 528 k-points, spin-polarised): from 31 s (4 steps) to 1.8 min (3 steps) on 16 vCPUs, summing to 11 min."]}}